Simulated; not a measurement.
{"fragment": "Ni(Me-amd)", "formula": "NiC4H9N2", "abbreviations": {"Me-amd": "N,N'-dimethylacetamidinate, C4H9N2"}, "face": "NiSi(111)", "about": "Part of a network of reactions for the thermal atomic layer deposition of NiSi on itself. The slab was cut from the crystal at rev-vdW-DF2's lattice (a = 5.156, b = 3.364, c = 5.600 Å), and is 8.2 Å thick, with its lowest 57% of atoms held and Ni and Si outermost. In rev-vdW-DF2 it had the lowest surface energy, by only 1 to 3%, of 39 endings of 9 low-index faces that aren't polar, each in its smallest cell, at chemical potentials midway between those of the film's equilibria with its two neighbouring solids. In rev-vdW-DF2's tests of this slab with Cl, CO and an adatom, a finer k-mesh than the energies' moved an energy of adsorption by up to 0.01 eV (0.8%), a wider cell (where the site was the same) by 0.009 eV (0.7%), and more held layers by 0.03 eV (2.3%), where the percentages are of those energies' mean size.", "method": "Plane-wave PAW DFT. rev-vdW-DF2 made the structures and vibrations, from starts that learned potentials proposed, and r²SCAN+rVV10, optB88-vdW and RPBE are single points on those structures. optB88-vdW is close kin to rev-vdW-DF2, so their agreement shows little, and RPBE has no dispersion, so it binds large fragments too weakly. A star marks what is adsorbed. Each fragment is alone in its cell on a clean face, where a film that grows is crowded and rough. Energies are electronic, with no zero-point energy unless they say so. The slab is Ni42Si48, with its lowest 51 atoms held, in a cell of 1.16 nm² by 27.5 Å, with a dipole correction. Its k-mesh is 2×2 shifted for structures and 3×3 shifted for energies, which are extrapolated from a Gaussian smearing of 0.2 eV. Each energy had a search for lower electronic states. rev-vdW-DF2's also tested for a magnet, and the other methods have spin only where it found one. Free molecules and solids were relaxed in rev-vdW-DF2 too, in cells and meshes of their own, and each method has one cutoff for them and the slab. Atoms count as bonded within 1.22 times the sum of their covalent radii plus 0.1 Å, and hollows of different stacking aren't told apart. Wavenumbers are with the slab held still, so by the reduced mass the stretch of a bond to one of its atoms is too low, by up to about half where that atom is much the lighter.", "search": "The learned potential PET-MAD relaxed 112 starts, which were made by docking it at random sites. It then tried 96 changes to the lowest. Another learned potential relaxed 144 more starts. DFT relaxed 5 of the proposed structures.", "known_errors": ["Against 9 binding energies of H, O and small molecules on Ru, Rh and Ir, derived from measurements, the mean absolute error was 0.33 eV (29% of the mean size) in rev-vdW-DF2, 0.49 (43%) in r²SCAN+rVV10, 0.33 (29%) in optB88-vdW and 0.29 (25%) in RPBE. In rev-vdW-DF2, all of them were too strong. RPBE's error is mostly that of NH₃ and two alkanes, which it binds too weakly or not at all. In rev-vdW-DF2, 7 differences between them of over 0.2 eV (0.61 on average) were 25% off, and 100% had the right sign. So rev-vdW-DF2 missed our pass mark (0.2 eV and 25%, with differences under 50% off and 85% right in sign). Trends between faces are barely tested. No measured case had a halogen, a precursor or a large ligand, or was on Mo or a compound.", "In all 26 whole reactions that were checked against tabulated enthalpies (of metal halides, carbonyls and RuO₄), all four methods put the way from the gaseous precursor to the film too far uphill, by a mean 1.6 to 1.9 eV a molecule (47% to 57% of the mean size). Their spread doesn't show this error, and how it's shared among the steps is unknown.", "A random 75 early fragments were searched again, about three times as hard and from another seed. In rev-vdW-DF2 that found a state over 0.1 eV lower (3% of a mean formation energy) in 6 of them, by at most 0.8 eV. The larger ones among them had had about 50 to 65 starts on PET-MAD, where later ones have 112."], "first_starts_that_became_something_else_on_PET-MAD": {"Ni* + Me-amd*": 1}, "formation_energy_eV": {"reaction": "Ni(solid) + 4 CH4(g) + 2 NH3(g) → Ni(Me-amd)* + 6.5 H2(g)", "rev-vdW-DF2": 1.94, "r²SCAN+rVV10": 2.32, "optB88-vdW": 1.83, "RPBE": 3.68, "range": "1.85 eV, 76% of their mean size (0.49 eV without RPBE)", "signs": "agree"}, "in_rev-vdW-DF2": {"bonded": "Ni to 3 Ni and 3 Si; N to 1 Si", "bonds_to_the_slab_Å": {"Ni1–Si(s)": [2.21, 2.27, 2.28], "Ni1–Ni(s)": [2.49, 2.71, 2.76], "N6–Si(s)": [1.84]}, "own_bonds_Å": {"C2–N6": 1.46, "N6–C7": 1.36, "C7–C8": 1.5, "Ni1–N12": 1.9, "C7–N12": 1.32, "N12–C13": 1.46}, "bader_charge_e": -0.8, "bader_charges_e": {"Ni1": -0.18, "C2": 0.33, "N6": -1.38, "C7": 1.02, "C8": 0.02, "N12": -1.11, "C13": 0.33}, "work_function_eV": {"clean": 4.92, "with_it": 3.71}, "d_band_centre_of_the_bonded_atoms_when_clean_eV": -2.14, "largest_move_of_a_slab_atom_Å": 0.26, "poses_and_their_eV_above_it_on_the_structures_mesh": [["Ni to 3 Ni and 3 Si; N to 1 Si", 0.0], ["Ni to 3 Ni and 3 Si; N to 1 Si", 0.24], ["Ni to 2 Ni and 3 Si; N to 1 Si", 0.38], ["Ni to 1 Ni and 3 Si; N to 1 Si", 0.44]], "structure_Å": "Ni1 0.00 0.00 0.49; C2 3.71 -1.12 2.66; H3 3.93 -0.43 3.50; H4 4.49 -0.96 1.91; H5 3.79 -2.16 3.01; N6 2.41 -0.83 2.07; C7 1.33 -0.69 2.88; C8 1.48 -0.97 4.35; H9 2.11 -1.86 4.51; H10 0.52 -1.14 4.83; H11 1.97 -0.13 4.86; N12 0.18 -0.31 2.36; C13 -1.00 -0.16 3.20; H14 -1.81 0.28 2.59; H15 -0.82 0.51 4.06; H16 -1.37 -1.13 3.57; Ni(s) 0.76 -1.65 -1.59; Ni(s) 1.24 0.99 -1.43; Si(s) -0.81 1.82 -0.61; Si(s) -1.19 -1.72 -0.24; Ni(s) -2.60 0.21 -0.26; Si(s) 2.16 -0.68 0.25"}, "run_times": ["a search for a fragment's poses with the learned potential PET-MAD (106 atoms): 1,062 s on 16 vCPUs (AMD EPYC).", "relaxations with a learned potential, and not DFT (106 atoms): 28 s on one shared H100.", "rev-vdW-DF2 relaxation of a slab, 6 runs (90 to 106 atoms): 40 to 897 s each on 16 vCPUs (AMD EPYC, Intel Xeon).", "rev-vdW-DF2 single point on a slab, with a search for lower electronic states, 3 runs (90 to 106 atoms): 25 to 415 s each on 16 vCPUs (AMD EPYC, Intel Xeon).", "r²SCAN+rVV10 single point on a slab, with a search for lower electronic states, 2 runs (90 to 106 atoms): 171 to 200 s each on 16 vCPUs (AMD EPYC).", "optB88-vdW single point on a slab, with a search for lower electronic states, 2 runs (90 to 106 atoms): 38 to 54 s each on 16 vCPUs (AMD EPYC).", "RPBE single point on a slab, with a search for lower electronic states, 2 runs (90 to 106 atoms): 40 to 182 s each on 16 vCPUs (AMD EPYC, Intel Xeon).", "rev-vdW-DF2 force constants of an adsorbate by finite differences in the DFT code, 3 runs (106 atoms): 530 to 2,410 s each on 16 vCPUs (AMD EPYC, Intel Xeon)."]}